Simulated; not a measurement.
{"property": "migration barrier of a dopant or an impurity", "host": "TiC", "host_structure": "rock-salt", "guest": "N", "defect": "N on a site of C, paired with a vacancy of C", "definition": "The highest point of the lowest path that was found on which the guest can travel without end in at least one direction, counted from the defect's lowest form (a form is a relaxed local minimum). As for diffusion in equilibrium, the path needn't pass through that form, though a guest that starts there has to get out of it first. Only paths on which the vacancy stays within 4.4 Å of the guest's site count, so the path has any way that the vacancy needs round the guest as well as their exchange. At most one host atom may be on a site of another element, and it has to stay near the guest. It leaves out the energy to form the vacancy.", "method": "Plane-wave PAW DFT in our DFT code, on the host's r²SCAN lattice, with the supercell fixed and all atoms free. Forms were relaxed from many starts and joined by climbing-image elastic bands, in r²SCAN at 420 eV, in 128 sites with 2×2×2 k-points. In all it took 9 relaxations and 7 bands in r²SCAN. r²SCAN's barrier is from single points on the deciding structures, at 520 eV with 4×4×4 k-points. It has no spin polarisation. There is no zero-point, thermal, spin–orbit or added dispersion term.", "known_errors": "r²SCAN missed 10 measured activation energies of solutes in Cu and Al by 0.23 eV on average (at worst 0.56 too low). No other host was checked. The search can miss a lower form or path. A second one, with other random starts and twice the effort, moved 3 of 97 barriers by over 0.1 eV. VASP, on the same structures, came within 0.02 eV of 18 r²SCAN barriers of closed-shell defects in hosts with a gap, on average, and 0.11 at worst.", "migration_barrier_eV": {"r2SCAN": 3.94}, "r2SCAN_barrier_is_for_travel": "in all three dimensions", "highest_hop_in_which_the_guest_moves": {"top_over_the_lowest_form_eV": {"r2SCAN": 3.94}, "top_over_its_own_lower_end_in_r2SCAN_as_relaxed_eV": 3.94}, "directions": {"about": "These are r²SCAN's as relaxed, and those by extent count from form A. Directions and planes are in the conventional cell, and stand for their equivalents, which together may span more dimensions than one path does. All but the lowest had a lighter search, and so are upper bounds.", "r2SCAN_barriers_by_extent_of_travel_eV": {"in all three dimensions": 3.95}}, "path": {"about": "Structures and energies here are r²SCAN's as relaxed, before the final single points, and energies count from form A. A letter stands for all of a form's copies by symmetry, and a hop may be taken either way. Up to five of the lowest forms are listed, with those on the path. Other atoms than those named may lie well off their sites.", "forms": {"A": {"r2SCAN_energy_eV": 0.0, "is": "N on a site of C, with a site of C empty 4.3 Å from its own. Nearest to the guest are 6 Ti at 2.00 to 2.21 Å."}, "B": {"r2SCAN_energy_eV": 0.01, "is": "N on a site of C, with a site of C empty 3.1 Å from its own. Nearest to the guest are 6 Ti at 2.14 to 2.19 Å."}, "C": {"r2SCAN_energy_eV": 5.87, "is": "N between the sites, which leaves two sites empty, 4.3 Å apart. Nearest to the guest are 2 C at 1.53 to 1.54 Å and 1 Ti at 1.89 Å."}, "D": {"r2SCAN_energy_eV": 7.1, "is": "N between the sites, which leaves two sites empty, 2.2 Å apart, and a host atom on another element's site. Nearest to the guest are 2 C at 1.45 to 1.47 Å and 2 Ti at 1.89 to 1.94 Å."}}, "hops": [{"hop": 1, "between": ["B", "A"], "largest_moves": "C by 3.0 Å", "r2SCAN_energies_along_it_eV": [0.01, 0.94, 3.19, 3.88, 3.46, 2.12, 0.86, 0.0]}, {"hop": 2, "between": ["B", "B"], "largest_moves": "N by 3.0 Å", "r2SCAN_energies_along_it_eV": [0.01, 0.88, 3.09, 3.95, 3.39, 1.98, 0.58, 0.01], "is_the_highest": true}], "a_sequence_of_hops_that_repeats": [1, 2, 1], "at_the_highest_saddle": "Nearest to the guest are 2 Ti at 1.82 Å."}, "r2SCAN_as_relaxed_by_sites_in_the_supercell_eV": {"128": 3.95}, "structures": {"about": "The cells are the host's r²SCAN ones. The atoms are those within 4.5 Å of the guest, in Å from it, as r²SCAN relaxed them. The saddle needn't lie beside the lowest form.", "space_group": "Fm-3m (225)", "conventional_cell_ang": [[4.328, 0.0, 0.0], [0.0, 4.328, 0.0], [0.0, 0.0, 4.328]], "supercell_ang": [[0.0, 8.655, 8.655], [8.655, 0.0, 8.655], [8.655, 8.655, 0.0]], "lowest_form": ["N 0.00 0.00 0.00", "Ti 0.00 0.00 2.00", "Ti -2.18 0.00 -0.04", "Ti 0.00 -2.18 -0.04", "Ti 0.00 2.18 -0.04", "Ti 2.18 0.00 -0.04", "Ti 0.00 0.00 -2.21", "C -2.14 0.00 2.14", "C 0.00 -2.14 2.14", "C 2.15 0.00 2.14", "C 0.00 2.15 2.14", "C -2.16 -2.16 -0.03", "C -2.16 2.16 -0.03", "C 2.16 2.16 -0.03", "C 2.16 -2.16 -0.03", "C -2.16 0.00 -2.19", "C 0.00 -2.16 -2.19", "C 0.00 2.16 -2.19", "C 2.16 0.00 -2.19", "Ti -2.16 -2.16 2.14", "Ti -2.15 2.16 2.14", "Ti 2.16 -2.15 2.14", "Ti 2.16 2.16 2.14", "Ti -2.16 -2.16 -2.19", "Ti -2.16 2.17 -2.19", "Ti 2.17 -2.16 -2.19", "Ti 2.17 2.17 -2.19", "C -4.32 0.00 -0.03", "C 0.00 -4.32 -0.03", "C 0.00 4.32 -0.03", "C 4.32 0.00 -0.03", "C 0.00 0.00 -4.35"], "highest_saddle": ["N 0.00 0.00 0.00", "Ti -1.28 1.28 0.00", "Ti 1.28 -1.28 0.00", "Ti 1.05 1.05 -2.24", "Ti -1.05 -1.05 2.24", "Ti 1.05 1.05 2.24", "Ti -1.05 -1.05 -2.24", "C 1.11 -1.11 -2.20", "C -1.11 1.11 -2.20", "C -1.11 1.11 2.20", "C 1.11 -1.11 2.20", "C -1.08 3.30 0.00", "C 3.30 -1.08 0.00", "C -3.30 1.08 0.00", "C 1.08 -3.30 0.00", "Ti 1.07 3.40 0.00", "Ti 3.40 1.07 0.00", "Ti -3.40 -1.07 0.00", "Ti -1.07 -3.40 0.00", "C 1.07 3.22 2.13", "C 3.22 1.07 2.13", "C -3.22 -1.07 -2.13", "C -1.07 -3.22 -2.13", "C 1.07 3.22 -2.14", "C 3.22 1.07 -2.14", "C -3.22 -1.07 2.14", "C -1.07 -3.22 2.14", "Ti -3.27 1.09 2.17", "Ti 1.09 -3.27 2.17", "Ti -1.09 3.27 -2.17", "Ti 3.27 -1.09 -2.17", "Ti -1.09 3.27 2.17", "Ti 3.27 -1.09 2.17", "Ti -3.27 1.09 -2.17", "Ti 1.09 -3.27 -2.17"]}, "warnings_in_any_run_including_those_set_aside": {"cutoff_below_recommended": "The cutoff of 420 eV is below the recommended 500 eV.", "neb_end_point": "The last end point has a residual force of 0.053 eV/Å, so the barrier from this end point is underestimated."}, "run_times": ["a stretch of the search, which is many r²SCAN relaxations and elastic bands, in our DFT code, 2 runs (127 atoms): 991 to 4,628 s each on 16 vCPUs (AMD EPYC).", "r²SCAN single point, at the higher cutoff and on the finer mesh, in our DFT code, 3 runs (127 atoms): 311 to 323 s each on 16 vCPUs (AMD EPYC)."]}